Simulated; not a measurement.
{"formula": "Rb2CuAuH6", "space_group": "I4/mmm", "property": "band gap", "method": {"name": "HSE06, without phonons or spin–orbit coupling, but for the values that name the coupling", "program": "dft", "known_error": "In our tests on 80 compounds of Cu or Ag, HSE06 missed the measured gap by 0.35 eV on average, and was usually too narrow."}, "notes": ["HSE06's band edges were sought on its k-mesh, at points where the ground state's bands lie at or near their edges, and where its own levels pointed to a narrower gap. So a place that symmetry doesn't fix is usually taken from those bands, and is only rough.", "The change that spin–orbit coupling makes to the gap is from HSE06 made self-consistent with it.", "Coordinates of k are in the reciprocal axes of the conventional cell."], "values": {"band_gap_eV": 2.55, "gap_type": "indirect", "valence_top_at": "near k = (0.43, 0, 0.04)", "conduction_bottom_at": "zone-boundary point k = (0.5, 0, 0.5)", "least_direct_gap_eV": 2.58, "least_direct_gap_at": "near k = (0.47, 0, 0.01)", "band_gap_with_spin_orbit_eV": 2.59, "gap_type_with_spin_orbit": "indirect, but nearly direct", "least_direct_gap_with_spin_orbit_eV": 2.62}, "structure": {"cell": {"a": 5.747, "c": 9.126}, "sites": [["Rb", "4d", 0, 0.5, 0.25], ["Cu", "2a", 0, 0, 0], ["Au", "2b", 0, 0, 0.5], ["H", "4e", 0, 0, 0.1691], ["H", "8h", 0.2959, 0.2959, 0]], "relaxed_in": "r²SCAN", "starting_structure": "a calculated one, made by putting other elements into a structure from the Materials Project or the Crystallography Open Database and relaxing it with the learned potential PET-OMat"}, "ground_state": {"method": "r²SCAN", "program": "dft", "energy_above_hull_meV_per_atom": 46, "band_gap_eV": 1.77, "band_gap_with_spin_orbit_eV": 1.8, "magnetic_order": "none"}, "run_times": {"this_property": ["HSE06 single point with band energies, 2 runs (10 atoms, bands at 4 k-points): 11 s (3×3×3 k-mesh) and 12 s (75 k-points) on 16 vCPUs.", "HSE06+SOC single point with band energies (10 atoms, 3×3×3 k-mesh, bands at 4 k-points): 32 s on 16 vCPUs (Intel Xeon).", "Together these used 15 vCPU-minutes."]}}